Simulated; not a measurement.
{"material": "amorphous In₅₉Sn₂₄Ge₁₇ oxide", "family": "amorphous oxide semiconductors", "design": {"base": "In", "second": "Sn", "second_percent": 24, "third": "Ge", "third_percent": 17, "fourth": null, "fourth_percent": 0}, "nominal_atomic_percent": {"Ge": 6.28, "In": 21.81, "O": 63.03, "Sn": 8.87}, "method": "One cell of this glass, which learned potentials quenched from the melt and DFT then relaxed. One cell's values scatter about the glass's. Springs kept the hot anions from pairing. So fast a quench leaves more disorder than a real glass has, and the composition may really crystallise or unmix. VASP then calculated the cells in r²SCAN+rVV10 at one k-point, without spin. A cell counts as relaxed if no force is over 0.15 eV/Å. A learned potential proposes how the ions follow a strain or a field, and directions in which it slides are pinned. That can leave one cell's modulus a fifth too high. The moduli are Voigt's averages, an upper bound. Neighbours are counted within 1.32 times the cation's usual distance to its three nearest anions, and their means are over the cations. The mean bond length averages each kind of bond's median. The formation energy is from the elements' crystals and molecules, whose runs had their own cutoff and k-meshes, with no correction. The electrons' responses are plain r²SCAN's. ε∞ is from our DFT code, by perturbation theory on a 3×3×3 mesh, with the cells as VASP had relaxed them. The ions' part of κ is VASP's, with Born charges from a finite field at one k-point. The spectrum is VASP's, of independent electrons on a 3×3×3 mesh, with the empty bands raised by HSE06's shift. Tauc's line is fitted where α is 30,000 to 200,000 per cm, and no gap is given where it ends well below the cells' lowest transitions. The index is at 633 nm, from our DFT code's ε∞, with that spectrum's dispersion.", "check_against_measurements": {"summary": "Against measurements on dense films and bulk glasses of oxides and oxynitrides, this method's mean error, and its root-mean-square error in a change, were: density 1% low and 5% (45 cases); Young's modulus 18% low and 21% (29 cases); index 1% high and 3% (34 cases); dielectric constant κ 3% low and 37% (76 cases); Tauc gap 13% low and 23% (31 cases, and 1 with no value). Over amorphous materials of all sorts, they were 1% high and 2% for 50 bond lengths, and 1% high and 13% for 53 coordination numbers. No formation energy or thermal conductivity was compared. Those cases had ε∞ from VASP's finite field at one k-point, so the index and κ with our DFT code's ε∞ haven't been compared with measurements.", "properties": {"density": {"bar": "met", "least_change_taken_as_resolved": "12%"}, "Young's modulus": {"bar": "missed, with an error in a change of 21% (23% among films), against a bar of 11% and 64% for predicting no change", "least_change_taken_as_resolved": "26%"}, "refractive index": {"bar": "missed, with an error in a change of 4.1% among films, against a bar of 3.5% and 19% for predicting no change", "least_change_taken_as_resolved": "7%"}, "dielectric constant κ": {"bar": "missed, with an error in a change of 37% (45% among films), against a bar of 15% and 90% for predicting no change", "least_change_taken_as_resolved": "57%"}, "mean bond length": {"bar": "missed, with an error in a change of 2.7% among films, against a bar of 2% and 22% for predicting no change", "least_change_taken_as_resolved": "4%"}, "mean coordination number": {"bar": "missed, with an error in a change of 13% (15% among films), against a bar of 10% and 69% for predicting no change", "least_change_taken_as_resolved": "17%"}}}, "atoms_in_the_cell": {"Ge": 7, "In": 22, "O": 65, "Sn": 9}, "density_g_per_cm3": 6.669, "youngs_modulus_gpa": 120.283, "mean_coordination": 5.816, "mean_bond_length_angstrom": 2.097, "formation_energy_ev_per_atom": -1.783, "static_dielectric_constant": 15.619, "refractive_index": 2.152, "bulk_modulus_gpa": 124.519, "shear_modulus_gpa": 44.915, "electronic_dielectric_constant": 4.376, "hse06_gap_between_levels_at_gamma_ev": 2.162, "failures": [], "structure_from_the_learned_potential": {"cubic_cell_side_angstrom": 10.882, "positions_angstrom": {"Ge": [[4.391, 0.799, 2.956], [10.0, 9.351, 9.398], [10.107, 9.017, 4.228], [1.888, 6.084, 10.693], [0.234, 0.059, 6.382], [4.605, 9.1, 7.008], [7.768, 7.9, 0.606]], "In": [[8.096, 0.606, 4.276], [10.177, 3.233, 5.763], [1.165, 6.401, 5.159], [4.741, 7.02, 10.266], [7.533, 0.236, 8.175], [1.956, 0.405, 9.103], [2.022, 8.991, 1.09], [2.713, 3.726, 4.172], [6.442, 4.244, 3.988], [7.185, 7.78, 7.849], [3.378, 6.5, 2.948], [7.669, 4.769, 10.682], [9.339, 2.972, 2.234], [9.815, 10.772, 1.041], [4.228, 2.632, 9.007], [0.971, 1.007, 3.327], [1.751, 8.101, 8.003], [1.695, 3.961, 7.804], [9.978, 6.005, 7.833], [2.769, 9.337, 4.509], [10.497, 6.04, 2.106], [7.016, 3.809, 7.354]], "O": [[8.629, 7.065, 6.567], [8.671, 6.386, 0.737], [6.005, 8.37, 6.024], [9.071, 4.795, 3.216], [2.567, 2.02, 7.919], [3.202, 5.641, 5.104], [5.833, 9.779, 8.203], [4.089, 10.443, 5.948], [9.535, 0.282, 9.731], [0.813, 7.116, 0.723], [8.673, 2.839, 10.813], [6.911, 3.608, 1.779], [0.759, 8.483, 5.262], [3.735, 0.793, 10.143], [9.761, 10.272, 5.507], [5.541, 2.175, 7.393], [10.687, 7.76, 8.937], [7.907, 5.334, 8.653], [3.695, 4.616, 8.126], [8.221, 1.014, 1.987], [8.18, 4.085, 5.639], [3.385, 9.528, 8.47], [6.719, 8.449, 1.844], [1.45, 5.467, 3.28], [3.97, 1.872, 4.36], [4.089, 8.846, 0.385], [4.456, 8.094, 3.736], [1.394, 3.437, 5.717], [0.055, 1.547, 1.502], [1.516, 0.248, 5.2], [5.665, 10.672, 3.698], [2.023, 8.141, 2.924], [9.852, 7.32, 3.713], [4.502, 4.542, 3.003], [8.237, 9.387, 3.88], [10.719, 4.181, 1.21], [10.752, 10.001, 2.85], [5.036, 1.72, 1.618], [5.823, 5.6, 0.352], [0.78, 2.044, 9.89], [0.819, 9.946, 10.549], [6.726, 7.983, 10.054], [8.607, 9.324, 8.262], [0.678, 10.044, 7.858], [5.893, 3.121, 10.284], [10.452, 1.507, 7.103], [9.884, 1.92, 4.093], [1.252, 4.667, 9.967], [2.123, 2.621, 2.522], [10.399, 3.917, 8.01], [6.916, 6.433, 4.005], [6.644, 2.213, 4.405], [7.114, 0.222, 6.118], [6.65, 0.224, 10.299], [1.275, 6.156, 7.318], [2.728, 7.13, 9.586], [3.314, 5.873, 0.904], [10.365, 5.365, 5.684], [8.081, 2.223, 8.224], [3.299, 7.923, 6.432], [9.173, 8.98, 0.195], [5.72, 4.819, 6.028], [2.891, 10.743, 2.713], [3.27, 3.314, 0.038], [5.171, 7.11, 8.141]], "Sn": [[5.39, 1.148, 5.668], [4.822, 4.0, 1.074], [6.387, 8.479, 3.88], [6.885, 1.791, 0.652], [8.671, 5.992, 4.843], [4.893, 10.115, 9.978], [9.845, 2.268, 9.109], [4.27, 5.951, 6.754], [1.36, 3.055, 0.653]]}}, "structure_relaxed_by_dft": {"cubic_cell_side_angstrom": 10.859, "positions_angstrom": {"Ge": [[4.38, 0.789, 2.934], [10.0, 9.329, 9.374], [10.081, 8.999, 4.233], [1.864, 6.09, 10.666], [0.236, 0.058, 6.378], [4.609, 9.07, 7.004], [7.749, 7.887, 0.606]], "In": [[8.077, 0.606, 4.257], [10.15, 3.222, 5.749], [1.157, 6.401, 5.126], [4.721, 7.007, 10.256], [7.543, 0.215, 8.152], [1.95, 0.401, 9.1], [2.006, 8.995, 1.138], [2.703, 3.713, 4.157], [6.435, 4.242, 3.973], [7.18, 7.726, 7.84], [3.379, 6.481, 2.941], [7.659, 4.767, 10.659], [9.305, 2.965, 2.228], [9.8, 10.742, 1.041], [4.217, 2.624, 8.988], [0.971, 1.013, 3.327], [1.747, 8.082, 7.97], [1.69, 3.943, 7.784], [9.97, 5.996, 7.814], [2.771, 9.31, 4.522], [10.475, 6.024, 2.099], [6.991, 3.81, 7.343]], "O": [[8.631, 7.062, 6.541], [8.656, 6.369, 0.745], [6.012, 8.349, 6.009], [9.059, 4.782, 3.215], [2.559, 2.002, 7.9], [3.192, 5.62, 5.084], [5.826, 9.78, 8.192], [4.101, 10.422, 5.939], [9.508, 0.284, 9.699], [0.806, 7.129, 0.739], [8.659, 2.831, 10.786], [6.927, 3.596, 1.779], [0.734, 8.474, 5.289], [3.729, 0.793, 10.14], [9.731, 10.275, 5.497], [5.509, 2.2, 7.36], [10.68, 7.721, 8.932], [7.868, 5.365, 8.628], [3.697, 4.607, 8.12], [8.201, 0.993, 1.989], [8.162, 4.073, 5.635], [3.373, 9.512, 8.454], [6.698, 8.441, 1.841], [1.446, 5.431, 3.257], [3.951, 1.858, 4.338], [4.071, 8.832, 0.402], [4.449, 8.077, 3.718], [1.39, 3.402, 5.699], [0.056, 1.542, 1.493], [1.527, 0.242, 5.197], [5.66, 10.644, 3.674], [2.001, 8.103, 2.964], [9.847, 7.299, 3.706], [4.496, 4.524, 2.992], [8.224, 9.357, 3.876], [10.683, 4.172, 1.193], [10.743, 9.977, 2.848], [5.037, 1.725, 1.61], [5.806, 5.583, 0.356], [0.777, 2.043, 9.862], [0.806, 9.921, 10.536], [6.704, 7.95, 10.029], [8.6, 9.275, 8.241], [0.659, 10.012, 7.861], [5.89, 3.112, 10.253], [10.428, 1.506, 7.102], [9.871, 1.914, 4.078], [1.235, 4.666, 9.935], [2.132, 2.609, 2.503], [10.364, 3.914, 7.997], [6.911, 6.422, 3.982], [6.625, 2.216, 4.387], [7.109, 0.239, 6.102], [6.64, 0.214, 10.29], [1.297, 6.129, 7.29], [2.718, 7.123, 9.555], [3.297, 5.866, 0.897], [10.354, 5.348, 5.671], [8.045, 2.219, 8.209], [3.283, 7.919, 6.39], [9.152, 8.959, 0.19], [5.72, 4.849, 6.016], [2.874, 10.707, 2.689], [3.26, 3.308, 0.033], [5.128, 7.137, 8.112]], "Sn": [[5.38, 1.154, 5.654], [4.811, 3.978, 1.068], [6.377, 8.46, 3.875], [6.885, 1.781, 0.642], [8.661, 5.978, 4.833], [4.883, 10.092, 9.964], [9.817, 2.264, 9.086], [4.245, 5.942, 6.739], [1.351, 3.053, 0.646]]}}, "run_times": ["r²SCAN response to a field in our DFT code, 4 runs (100 to 103 atoms): 28 to 32 s each on one H100."]}